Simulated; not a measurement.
{"formula": "Ba5BiI5", "space_group": "C2/m", "property": "electric field gradients and quadrupole couplings", "method": {"name": "r²SCAN+rVV10", "program": "dft", "known_error": "In our tests on 74 crystals, 83 quadrupole couplings of various elements lay typically 10% from the measured ones, and within 25% four times in five, though small ones can be far off."}, "notes": ["The gradients are for atoms at rest. Vzz is the tensor's principal value of largest size. A coupling is the size of eQVzz/h, for the isotope's tabulated quadrupole moment Q (Stone, IAEA, INDC(NDS)-0833, 2021, and for Bi arXiv:2503.19488). A site's number counts its element's sites in the structure's order. The gradients are calculated with harder PAW data than usual, which can change the gradients at elements other than Bi by about a tenth.", "Spin–orbit coupling is left out, which can move the gradients at and beside Bi and I. In our tests it moved some heavy elements' by next to nothing, and Bi's in Bi₂Se₃ by over half."], "caution": "Some of these results are doubtful; see the notes after them.", "values": {"sites": {"Ba1": {"Vzz_1e21_V_per_m2": -12.8, "asymmetry": 0.14, "isotope": "137Ba", "quadrupole_coupling_size_MHz": 73.1, "highest_NQR_line_MHz": 36.7}, "Ba2": {"Vzz_1e21_V_per_m2": -5.59, "asymmetry": 0.08, "isotope": "137Ba", "quadrupole_coupling_size_MHz": 31.9, "highest_NQR_line_MHz": 16.0}, "Ba3": {"Vzz_1e21_V_per_m2": -5.82, "asymmetry": 0.32, "isotope": "137Ba", "quadrupole_coupling_size_MHz": 33.2, "highest_NQR_line_MHz": 16.9}, "Bi": {"Vzz_1e21_V_per_m2": 8.75, "asymmetry": 0.92, "Vzz_axis": "along b (towards a neighbouring Ba)", "isotope": "209Bi", "quadrupole_coupling_size_MHz": 89.3, "highest_NQR_line_MHz": 13.8}, "I1": {"Vzz_1e21_V_per_m2": -11.2, "asymmetry": 0.37, "isotope": "127I", "quadrupole_coupling_size_MHz": 187, "highest_NQR_line_MHz": 54.6}, "I2": {"Vzz_1e21_V_per_m2": -3.81, "asymmetry": 0.47, "isotope": "127I", "quadrupole_coupling_size_MHz": 63.4, "highest_NQR_line_MHz": 18.3}, "I3": {"Vzz_1e21_V_per_m2": -3.24, "asymmetry": 0.32, "isotope": "127I", "quadrupole_coupling_size_MHz": 53.9, "highest_NQR_line_MHz": 15.9}}}, "structure": {"cell": {"a": 15.438, "b": 6.971, "c": 9.905, "beta": 108.68}, "sites": [["Ba", "2a", 0, 0, 0], ["Ba", "4i", 0.3342, 0, 0.1591], ["Ba", "4i", 0.3399, 0, 0.6752], ["Bi", "2b", 0, 0.5, 0], ["I", "2d", 0, 0.5, 0.5], ["I", "4i", 0.1611, 0, 0.8177], ["I", "4i", 0.1651, 0, 0.3417]], "relaxed_in": "r²SCAN+rVV10", "starting_structure": "a calculated one from the Alexandria database"}, "ground_state": {"method": "r²SCAN+rVV10", "program": "dft", "energy_above_hull_meV_per_atom": 26, "magnetic_order": "none"}, "notes_on_the_results": {"notes": ["By Löwdin's projections, Bi's p orbital along the axis of Vzz holds 1.30 electrons, and the two across it 1.32 each on average. These counts move charge from anions to cations, so they compare only between sites with like neighbours, and to about 0.03 electron. In our tests an imbalance of under 0.2 electron followed the gradient poorly.", "At Ba1, Ba2, Ba3, I1, I2 and I3, a coarser mesh of k-points may change the gradient by up to a quarter, or by 0.04 × 10²¹ V/m² where it is small.", "Where the asymmetry is near 1, Vzz's sign and axis say little."]}, "run_times": {"this_property": ["r²SCAN+rVV10 single point with electric field gradients, 2 runs (11 atoms, 800 eV cutoff): 68 s (200 k-points) and 76 s (432 k-points) on 16 vCPUs (AMD EPYC).", "r²SCAN+rVV10 single point (11 atoms, 200 k-points): 26 s on 16 vCPUs (AMD EPYC).", "Together these used 45 vCPU-minutes."]}}